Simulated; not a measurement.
{"property": "binding of a point defect to a dislocation", "host": "BAs", "host_structure": "zinc-blende", "dislocation": "90° Shockley partial", "burgers_vector": "1/6⟨112⟩, 1.95 Å long", "line": "⟨110⟩", "glide_plane": "{111}", "core": "B core", "form": "glide set, with the double-period reconstruction", "defect": "As in place of B", "series": ["Substitutes for B, and its vacancy, at the 90° Shockley partial (B core; double period) in BAs, by defect", "As in place of B at the dislocations of BAs, by dislocation"], "definition": "The defect's energy in the perfect crystal less that at its best place found at the core, each over the same cell without it, so that a positive value means attraction. The defect is defined by the atoms added and removed, and may take any shape. The main value has the Fermi level at the middle of each method's own gap, and on each side the charge that HSE06 makes stable there, among those found. The cores' own bands keep their filling.", "cell": "A periodic cell of 576 atoms, 13.5 Å long along the line, has two straight dislocations of opposite sign, joined by a ribbon of intrinsic stacking fault. Each lies 17 Å from the nearest other, and the cell was strained to cancel its mean stress, except along the line. The two cores are chemically unlike, and can carry opposite charges, which shifts each one's electrostatic potential. One dislocation takes the defect.", "method": "Plane-wave PAW DFT in our DFT code, at 0 K, with no vibrations or spin–orbit coupling. Every run has a cutoff of 330 eV (the middle of its fade, and below the program's default for many elements), with our DFT code's larger frozen core for As, and Gaussian smearing of 0.01 eV. r²SCAN relaxed the structures, at its own lattice. The values in HSE06 and a dielectric-dependent r²SCAN hybrid (10.7% exact exchange, which is 1/ε∞ in r²SCAN) are single points on those. Each supercell's energy follows our DFT code's search for lower electronic states, magnetic ones included. The reference is a perfect supercell of 576 atoms with the same length along the line. Forces are under 0.02 eV/Å, at the k-point (¼, ¼, ¼). Charged cells have Kumagai and Oba's correction, with r²SCAN's static permittivity (a mean of 9.4), and the two cells are aligned by the potential at the atoms farthest from the cores. A charge counts only where our own test finds its carriers bound to the defect, and not spread through the cell or along a core. A carrier that only a hybrid's own relaxation would trap is missed.", "search": "At the core the learned potential PET-MAD made 66 relaxations, from unlike sites and from random leaps. At each charge of the main search another learned potential relaxed 46 starts. DFT relaxed 16 structures: the lowest of those and some sites picked for their strain or bonding, and at other charges its own lowest, and some for their likeness to the crystal's best. The perfect crystal was searched likewise, with 9 in DFT.", "known_errors": "This kind of calculation missed its small check against measurements. In Si, r²SCAN binds neutral O 44% and neutral B 90% more strongly than measured, and neutral Au 53% more weakly, though measurements average over sites. A weaker check of sites, mostly against images of nitride alloys, passed with 9 of 10: in eight cases in GaN, AlN and diamond (four from one experiment) r²SCAN puts the solute on the observed side of the core, as its size alone would, and in GaN it picks the dislocation that gathers more Al, but not the one that gathers more Mg. Binding energies in other hosts, and the charge levels, are unchecked. In 15 repeats, a cell with 1.8 times the atoms changed r²SCAN's binding by 0.025 eV (3%) on average, and by up to 0.08 eV (20%) for a charged dopant in GaAs. In 5, a longer line changed it by 0.016 eV (1%) on average. In 29 random cases, two searches from different seeds, one twice as wide and neither with exchanges of atoms, gave main values within 0.05 eV in 25. For a vacancy and an interstitial in SiC they differed by 0.6 and 0.7 eV (19 and 66%). In 6 cases the energy at some charge differed by over 0.1 eV, so the other charges and the levels are less sure. On 67 bindings in 14 semiconductors, r²SCAN in VASP differed by 0.024 eV (2%) on average, and at most by 0.18 eV (43%), for Cu in InP. That leaves out five in which VASP ended in another spin state, and those in which it gave no value. In 58 tests of r²SCAN, PBEsol and RPBE on small cells, these settings gave forces within 0.5% of those at 600 eV with the default cores.", "doubts": ["A charged defect's binding here includes the electrostatic potential of a charged line, which depends on the distance to the other core, and in a real crystal on its screening.", "Some of these results are doubtful; see the notes after them."], "charge": {"at_the_core": 2, "in_the_perfect_crystal": 1}, "binding_energy_eV": {"r²SCAN": 2.23, "HSE06": 2.43, "dielectric-dependent r²SCAN hybrid": 2.37}, "agreement": "All find attraction. They span 0.20 eV, or 9% of their mean size.", "by_charge": {"+2": {"r²SCAN at the core": "1 B + 3 As at 2.07–2.47 Å, 0.0 μB", "r²SCAN in the perfect crystal": "4 As at 2.35–2.36 Å, 0.0 μB", "binding_eV": {"r²SCAN": 2.46, "HSE06": 2.52}}, "+1": {"r²SCAN at the core": "changes the other dislocation's bonds, probably by passing carriers to it", "r²SCAN in the perfect crystal": "4 As at 2.39–2.40 Å, 1.0 μB"}, "0": {"r²SCAN at the core": "changes the other dislocation's bonds, probably by passing carriers to it", "r²SCAN in the perfect crystal": "4 As at 2.42–2.44 Å, 0.0 μB"}, "−1": {"r²SCAN at the core": "changes the other dislocation's bonds, probably by passing carriers to it", "r²SCAN in the perfect crystal": "not calculated"}, "−2": {"r²SCAN at the core": "not calculated", "r²SCAN in the perfect crystal": "leaves electrons in a band"}}, "charge_levels": {"about": "Transitions between the charges that count, in eV above the perfect crystal's valence edge, so with no shallow, hydrogen-like ones. HSE06 has only the charges that r²SCAN makes stable, or nearly so, in or near its gap, at the core or in the crystal. The core's are given only within the window in which the clean core stays neutral, as judged by the clean array's bands and by opening a bond to trap two carriers.", "r²SCAN": {"crystal's_gap": 1.4, "in_the_perfect_crystal": {"+2/+1": 0.47, "+1/0": 0.93}, "window": [0.11, 0.54], "at_the_core": "none found", "binding_eV_with_the_Fermi_level_at_the_window's_ends": [2.46, 2.39]}, "HSE06": {"crystal's_gap": 1.84, "in_the_perfect_crystal": {"+2/+1": 0.83, "+1/0": 1.29}, "window": [0.13, 0.98], "at_the_core": "none found", "binding_eV_with_the_Fermi_level_at_the_window's_ends": [2.52, 2.37]}}, "structures_in_r²SCAN": {"about": "Of the main states. Atoms are given in Å from the guest, with z along the line, and at the core y normal to {111}. The crystal's nearest neighbours are 2.07 Å apart. A Löwdin charge depends on its basis, and suits only a comparison of the two places.", "clean_core": {"period_ang": 6.77, "in_6.77_ang_of_line": {"rings_of_3_4_5_or_7_atoms": {"5": 4, "7": 8}, "atoms_without_their_four_usual_neighbours": {"B bonded to 3 As and 1 B": 4}}, "shortest_and_longest_bonds_ang": {"B–As": [2.0, 2.22], "B–B": [1.79, 1.79]}, "least_and_greatest_bond_angle_deg": [91, 134]}, "at_the_core": {"ang_from_the_core's_middle": 0.7, "side": "level with its middle", "clean_site's_Voronoi_volume_percent_over_the_crystal's": -6.4, "clean_site's_neighbours": {"As": 3, "B": 1}, "electron's_potential_energy_at_the_clean_site_over_the_far_atoms'_eV": 0.92, "nearest_atoms": "1 B + 3 As at 2.07–2.47 Å", "ang_off_its_site": 0.07, "host_atoms_that_moved_over_0.3_bonds": 0, "Lowdin_charge_e": 0.32, "moment_added_to_the_cell_muB": 0.0, "charge_correction_eV": 0.35, "atoms": ["As 0.00 0.00 0.00", "B 1.92 0.08 -0.79", "As -1.44 -0.89 -1.58", "As -0.65 2.25 0.58", "As -0.05 -0.83 2.32", "As 2.86 -0.80 0.80", "B 1.90 -0.10 2.47", "As 2.16 2.09 -0.98", "B 1.27 2.82 0.70", "B -0.81 -2.89 -1.11", "B -3.25 -0.10 -0.95", "B -1.62 2.78 -1.12", "As -0.75 2.02 -2.83", "As 0.37 -3.51 0.61"]}, "in_the_perfect_crystal": {"nearest_atoms": "4 As at 2.39–2.40 Å", "ang_off_its_site": 0.01, "host_atoms_that_moved_over_0.3_bonds": 0, "Lowdin_charge_e": 0.11, "moment_added_to_the_cell_muB": 1.0, "guest's_Hirshfeld_moment_muB": 0.08, "charge_correction_eV": 0.09, "atoms": ["As 0.00 0.00 0.00", "As 1.14 -0.80 1.94", "As 1.14 -0.80 -1.94", "As 0.01 2.40 0.00", "As -2.26 -0.81 0.00", "B 0.00 0.00 -3.44", "B 0.00 0.00 3.44", "B -2.98 0.00 -1.73", "B -0.99 2.81 -1.73", "B -2.98 0.00 1.73", "B -0.99 2.81 1.73", "B -1.98 -2.83 0.00", "B 2.01 2.81 0.00", "B 1.00 -2.83 -1.72", "B 1.00 -2.83 1.72", "B 3.00 0.00 -1.72", "B 3.00 0.00 1.72"]}}, "notes_on_the_results": {"doubts": ["In r²SCAN the clean cell would itself take up charge at that Fermi level, so the neutral line isn't the true reference there."]}, "run_times": ["r²SCAN relaxation of the host alone in the dipole's cell, with a search for lower electronic states, in our DFT code (576 atoms): 20 s on one H100.", "a search of a defect's sites and shapes, with the learned potential PET-MAD, 2 runs (576 atoms): 192 to 274 s each on 16 vCPUs (AMD EPYC 9755, Intel Xeon).", "r²SCAN relaxation of the defect in the dipole's cell, with a search for lower electronic states, in our DFT code, 16 runs (576 atoms): 20 to 74 s each on one H100.", "relaxations with a learned potential, and not DFT, 9 runs (576 atoms): 3 to 10 s each on one shared H100.", "HSE06 single point of the defect in the dipole's cell, with a search for lower electronic states, in our DFT code, 3 runs (576 atoms): 35 to 39 s each on one H100.", "HSE06 single point of the host alone in the dipole's cell, with a search for lower electronic states, in our DFT code (576 atoms): 34 s on one H100.", "r²SCAN relaxation of carriers that the clean core traps, in the dipole's cell, with a search for lower electronic states, in our DFT code, 2 runs (576 atoms): 23 to 40 s each on one H100.", "dielectric-dependent r²SCAN hybrid single point of the defect in the dipole's cell, with a search for lower electronic states, in our DFT code, 2 runs (576 atoms): 47 s each on one H100.", "dielectric-dependent r²SCAN hybrid single point of the host alone in the dipole's cell, with a search for lower electronic states, in our DFT code (576 atoms): 42 s on one H100.", "r²SCAN relaxation of the host alone in the perfect supercell, with a search for lower electronic states, in our DFT code (576 atoms): 20 s on one H100.", "r²SCAN relaxation of the defect in the perfect supercell, with a search for lower electronic states, in our DFT code, 9 runs (576 atoms): 19 to 44 s each on one H100.", "HSE06 single point of the defect in the perfect supercell, with a search for lower electronic states, in our DFT code, 3 runs (576 atoms): 36 to 40 s each on one H100.", "HSE06 single point of the host alone in the perfect supercell, with a search for lower electronic states, in our DFT code (576 atoms): 38 s on one H100.", "dielectric-dependent r²SCAN hybrid single point of the defect in the perfect supercell, with a search for lower electronic states, in our DFT code (576 atoms): 45 s on one H100.", "dielectric-dependent r²SCAN hybrid single point of the host alone in the perfect supercell, with a search for lower electronic states, in our DFT code (576 atoms): 47 s on one H100."]}